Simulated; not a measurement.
{"subject": "Diffusion of Si along the coincidence interface of Ir(111) with TiN(001)", "series": ["Solutes and the host's own atoms diffusing along the coincidence interface of Ir(111) with TiN(001), in which the moving element changes", "Diffusion of Si along interfaces of Ir (fcc), in which the liner or cap changes"], "method": "Plane-wave PAW r²SCAN, at a cutoff of 570 eV, with no spin–orbit coupling, zero-point energy, tunnelling or entropy. The periodic cell has 184 sites and one defect, 9.8 Å from its images. Its size is fixed, as are the atoms at its second interface, 13.5 Å away through the Ir and 8.8 Å on the other side. The perfect crystal's cell has 108 sites, and meshes that are about as dense. A learned potential proposed the defect's forms and the hops between them, some of several atoms at once, from 4.5 Å into the Ir, where heights are negative, to 1.0 Å beyond the interface. The guest wasn't tried on the sites of the TiN or inside that, where it may lie lower. An optimiser of ours then relaxed on r²SCAN's forces the forms that might be lowest, and the forms and saddles of the lowest routes, aiming at 0.03 eV/Å, on 4 k-points and with a Gaussian smearing of 0.25 eV. Those runs had no spin. It passed by those of the host's hops that the potential, corrected by the case's DFT results, put about 0.3 eV or more under their route's top. For some lesser hop it found only a path that stays under the route's top, and no saddle. Hops in which atoms pass from site to site in a ring round the cell were left out. Each relaxed hop was traced from end to end, in steps that move no atom by more than about 1 Å, so a short one may have no points but its ends and its top. No frequencies were calculated. Each energy is a single point on 25 k-points, with a search for lower electronic states, extrapolated from a smearing of 0.15 eV. There the program solves a few k-points and interpolates to the rest, and the search's trials take a coarser mesh. The other methods are such single points on r²SCAN's deciding structures, on 25 k-points, scaled to their own volume of Ir: PBEsol (480 eV, lengths × 0.9959) and RPBE (480 eV, lengths × 1.011). Lengths, charges and moments are r²SCAN's. A route is a chain of hops that carries Si on without end, at least partly along the named direction, and its migration barrier is its highest point over that defect's lowest form. A guest and its vacancy or extra atom travel together, within about half the cell's width, so routes on which they part are left out. Each activation energy counts from the lowest state in its own cell, so where the interface binds the mover it can have a higher one than the crystal and still carry more. An activation energy adds the cost of forming that defect from the lowest state of Si in the same cell, with the host's atoms taken from or given to the perfect crystal.", "known_errors": "In random cases without a gap, a second search, twice as hard and on another potential, changed the easiest direction's value by 0.03 eV on average (2% of the mean value), and by over 0.1 eV in 4 of 32, and the other direction's by 0.02 eV on average (1% of the mean value), and by over 0.1 eV in 3 of 32. In tests, mostly of metals' grain boundaries, a new search in a cell of about twice the area changed the easiest direction's value by 0.15 eV on average (8% of the mean value), and by over 0.1 eV in 7 of 12, and the other direction's by 0.13 eV on average (6% of the mean value), and by over 0.1 eV in 3 of 11. One ordered boundary or interface at 0 K isn't a real one, which is more disordered and has many routes.", "lab_check": "This sort missed its lab check, of activation energies along wires' interfaces. Differences between liners or caps were off by 0.39 eV, or 128% of their measured size. Real liners and caps are often amorphous, and ours are crystals.", "clean_interface": {"method": "r²SCAN", "surface_cells_of_wire_and_partner": [16, 11], "angle_between_their_shortest_lattice_vectors_deg": 4.3, "wire_strain_percent": 0, "partner_principal_strains_percent": [3.6, 0.3], "wire_thickness_A": 13.5, "partner_thickness_A": 8.8, "wire_atoms_in_a_full_layer": 16, "wire_atoms_added_at_the_interface": 0, "wires_outer_layers": [{"atoms": 16, "spacing_from_the_partners_first_layer_A": 2.41}], "pairs_across_the_interface": {"Ir-N": {"shortest_A": 2.13, "within_2.54_A": {"pairs_per_nm2": 3.9, "mean_A": 2.17}}, "Ir-Ti": {"shortest_A": 2.52, "within_3.61_A": {"pairs_per_nm2": 42.0, "mean_A": 2.97}}}, "work_of_separation_J_m2": 2.15, "work_of_parting_one_layer_within_the_wire_J_m2": 4.03, "found_by": "learned potentials' searches over translations and the number of the wire's atoms, with the lowest forms relaxed in r²SCAN. The orientation and termination were chosen, and the interface was kept sharp."}, "in_the_perfect_crystal": [{"defect": "Si on a site", "searched": {"PET-MAD": {"starts": 5, "forms": 1}, "r²SCAN": {"forms": 1}}, "forms": [{"form": "A", "Si": {"neighbours_A": {"Ir": [2.7, 2.7, 2.7, 2.7, 2.7, 2.7, 2.7, 2.7, 2.7, 2.7, 2.7, 2.7]}, "next_atom_beyond_those_A": 3.84, "Voronoi_volume_A3": 13.9, "from_the_nearest_Ir_site_A": 0.0, "Bader_charge_e": 1.0}, "over_the_lowest_form_eV": {"r²SCAN": 0.0}}], "lowest_form_over_the_lowest_state_of_Si_here_eV": {"r²SCAN": 0.0, "PBEsol": 0.0, "RPBE": 0.0}}, {"defect": "Si in place of Ir, with one Ir vacancy", "searched": {"PET-MAD": {"starts": 20, "forms": 4, "paths": 8}, "r²SCAN": {"forms": 3, "paths": 2}}, "forms": [{"form": "A", "Si": {"neighbours_A": {"Ir": [2.57, 2.57, 2.57, 2.58, 2.7, 2.7, 2.81, 2.81, 2.81, 2.81, 2.9]}, "next_atom_beyond_those_A": 3.66, "Voronoi_volume_A3": 15.2, "from_the_nearest_Ir_site_A": 0.22, "Bader_charge_e": 1.0}, "emptiest_Ir_site_before_it_was_emptied": {"neighbours_A": {"Ir": [2.72, 2.72, 2.72, 2.72, 2.72, 2.72, 2.72, 2.72, 2.72, 2.72, 2.72, 2.72]}, "next_atom_beyond_those_A": 3.84, "Voronoi_volume_A3": 14.2}, "nearest_atom_to_that_site_now_A": 2.5, "Si_to_that_A": 2.5, "over_the_lowest_form_eV": {"r²SCAN": 0.0}}, {"form": "B", "Si": {"neighbours_A": {"Ir": [2.63, 2.63, 2.64, 2.64, 2.64, 2.7, 2.7, 2.76, 2.76, 2.76, 2.76, 2.85]}, "next_atom_beyond_those_A": 3.75, "Voronoi_volume_A3": 14.0, "from_the_nearest_Ir_site_A": 0.13, "Bader_charge_e": 1.02}, "emptiest_Ir_site_before_it_was_emptied": {"neighbours_A": {"Ir": [2.72, 2.72, 2.72, 2.72, 2.72, 2.72, 2.72, 2.72, 2.72, 2.72, 2.72, 2.72]}, "next_atom_beyond_those_A": 3.84, "Voronoi_volume_A3": 14.2}, "nearest_atom_to_that_site_now_A": 2.67, "Si_to_that_A": 5.31, "over_the_lowest_form_eV": {"r²SCAN": 0.09}}], "lowest_form_over_the_lowest_state_of_Si_here_eV": {"r²SCAN": 1.51, "PBEsol": 1.73, "RPBE": 1.41}, "main_hops": [{"hop": 1, "between_forms": ["A", "A"], "atoms_that_move_A": [["Si", 2.29]], "Si_at_the_top": {"neighbours_A": {"Ir": [2.34, 2.35, 2.35, 2.35]}, "next_atom_beyond_those_A": 3.0, "Voronoi_volume_A3": 17.0, "Bader_charge_e": 1.72}, "top_over_its_two_ends_eV": {"r²SCAN": [0.1, 0.1]}, "top_over_the_lowest_form_eV": {"r²SCAN": 0.1}}, {"hop": 2, "between_forms": ["A", "A"], "atoms_that_move_A": [["Ir", 2.63]], "Ir_at_the_top": {"neighbours_A": {"Si": [2.27], "Ir": [2.48, 2.53, 2.69, 2.69, 2.79]}, "next_atom_beyond_those_A": 3.23, "Voronoi_volume_A3": 17.8, "Bader_charge_e": -0.45}, "top_over_its_two_ends_eV": {"r²SCAN": [1.7, 1.7]}, "top_over_the_lowest_form_eV": {"r²SCAN": 1.7}}], "lowest_route_in_any_direction": {"hops_in_a_repeat": 4, "repeat_A": 2.72, "highest_hop": 2, "migration_barrier_eV": {"r²SCAN": 1.7, "PBEsol": 1.88, "RPBE": 1.57}}}, {"defect": "Si as an interstitial, or on a site beside an interstitial Ir atom", "not_calculated": "The learned potential put this defect's forms, and any routes that it found, over 1 eV above another's."}], "at_the_interface": [{"defect": "Si on a site", "searched": {"PET-MAD": {"starts": 48, "forms": 32}, "r²SCAN": {"forms": 3}}, "forms": [{"form": "A", "Si": {"height_A": -1.48, "neighbours_A": {"Ir": [2.45, 2.5, 2.52, 2.53, 2.56, 2.61, 2.69, 2.83, 3.02], "Ti": [2.93], "N": [3.01]}, "next_atom_beyond_those_A": 3.33, "Voronoi_volume_A3": 13.9, "from_the_nearest_Ir_site_A": 0.25, "Bader_charge_e": 1.07}, "over_the_lowest_form_eV": {"r²SCAN": 0.0}}, {"form": "B", "Si": {"height_A": -1.49, "neighbours_A": {"Ir": [2.46, 2.51, 2.52, 2.54, 2.58, 2.6, 2.66, 2.83, 3.05], "Ti": [2.92], "N": [2.99]}, "next_atom_beyond_those_A": 3.36, "Voronoi_volume_A3": 14.0, "from_the_nearest_Ir_site_A": 0.27, "Bader_charge_e": 1.03}, "over_the_lowest_form_eV": {"r²SCAN": 0.03}}], "lowest_form_over_the_lowest_state_of_Si_here_eV": {"r²SCAN": 0.0, "PBEsol": 0.0, "RPBE": 0.0}}, {"defect": "Si in place of Ir, with one Ir vacancy", "searched": {"PET-MAD": {"starts": 320, "forms": 341, "paths": 815}, "r²SCAN": {"forms": 35, "paths": 16, "further_tops_looked_at": 18}}, "forms": [{"form": "A", "Si": {"height_A": -1.55, "neighbours_A": {"Ir": [2.3, 2.39, 2.43, 2.44, 2.52, 2.6, 2.64, 2.66], "Ti": [2.87]}, "next_atom_beyond_those_A": 3.24, "Voronoi_volume_A3": 12.9, "from_the_nearest_Ir_site_A": 0.33, "Bader_charge_e": 1.5}, "emptiest_Ir_site_before_it_was_emptied": {"height_A": -1.32, "neighbours_A": {"Ti": [2.57, 3.14], "Ir": [2.66, 2.66, 2.68, 2.69, 2.71, 2.72, 2.72, 2.72, 2.75], "N": [3.02, 3.3]}, "next_atom_beyond_those_A": 3.69, "Voronoi_volume_A3": 14.5}, "nearest_atom_to_that_site_now_A": 1.83, "Si_to_that_A": 2.88, "host_atoms_well_off_their_sites": 1, "over_the_lowest_form_eV": {"r²SCAN": 0.0}}, {"form": "B", "Si": {"height_A": -1.49, "neighbours_A": {"Ir": [2.4, 2.41, 2.51, 2.51, 2.57, 2.6, 2.63], "Ti": [2.85]}, "next_atom_beyond_those_A": 3.07, "Voronoi_volume_A3": 13.8, "from_the_nearest_Ir_site_A": 0.34, "Bader_charge_e": 1.1}, "emptiest_Ir_site_before_it_was_emptied": {"height_A": -1.34, "neighbours_A": {"Ti": [2.57, 3.1], "Ir": [2.67, 2.67, 2.69, 2.69, 2.69, 2.69, 2.72, 2.72, 2.75], "N": [3.07, 3.23]}, "next_atom_beyond_those_A": 3.75, "Voronoi_volume_A3": 14.4}, "nearest_atom_to_that_site_now_A": 2.03, "Si_to_that_A": 2.77, "host_atoms_well_off_their_sites": 1, "over_the_lowest_form_eV": {"r²SCAN": 0.04}}, {"form": "C", "Si": {"height_A": -1.46, "neighbours_A": {"Ir": [2.42, 2.47, 2.48, 2.52, 2.56, 2.64, 2.66], "Ti": [2.91], "N": [2.95]}, "next_atom_beyond_those_A": 3.1, "Voronoi_volume_A3": 14.3, "from_the_nearest_Ir_site_A": 0.28, "Bader_charge_e": 1.11}, "emptiest_Ir_site_before_it_was_emptied": {"height_A": -1.32, "neighbours_A": {"Ti": [2.57], "Ir": [2.68, 2.69, 2.69, 2.71, 2.71, 2.71, 2.72, 2.73, 2.73]}, "next_atom_beyond_those_A": 3.1, "Voronoi_volume_A3": 14.7}, "nearest_atom_to_that_site_now_A": 2.31, "Si_to_that_A": 2.69, "over_the_lowest_form_eV": {"r²SCAN": 0.06}}, {"form": "D", "Si": {"height_A": -1.5, "neighbours_A": {"Ir": [2.34, 2.44, 2.49, 2.5, 2.51, 2.51, 2.66]}, "next_atom_beyond_those_A": 2.99, "Voronoi_volume_A3": 13.6, "from_the_nearest_Ir_site_A": 0.37, "Bader_charge_e": 1.27}, "emptiest_Ir_site_before_it_was_emptied": {"height_A": -1.29, "neighbours_A": {"Ti": [2.56, 3.12], "Ir": [2.67, 2.67, 2.68, 2.68, 2.71, 2.72, 2.73, 2.8, 2.81], "N": [3.11, 3.21]}, "next_atom_beyond_those_A": 3.69, "Voronoi_volume_A3": 14.7}, "nearest_atom_to_that_site_now_A": 2.12, "Si_to_that_A": 2.83, "host_atoms_well_off_their_sites": 1, "over_the_lowest_form_eV": {"r²SCAN": 0.52}}, {"form": "E", "Si": {"height_A": -1.48, "neighbours_A": {"Ir": [2.53, 2.56, 2.57, 2.58, 2.62, 2.69, 2.74, 2.8], "Ti": [2.75, 2.89], "N": [3.18, 3.21]}, "next_atom_beyond_those_A": 3.67, "Voronoi_volume_A3": 14.7, "from_the_nearest_Ir_site_A": 0.15, "Bader_charge_e": 0.59}, "emptiest_Ir_site_before_it_was_emptied": {"height_A": -1.34, "neighbours_A": {"Ti": [2.57, 3.1], "Ir": [2.67, 2.67, 2.69, 2.69, 2.69, 2.69, 2.72, 2.72, 2.75], "N": [3.07, 3.23]}, "next_atom_beyond_those_A": 3.75, "Voronoi_volume_A3": 14.4}, "nearest_atom_to_that_site_now_A": 2.11, "Si_to_that_A": 2.69, "over_the_lowest_form_eV": {"r²SCAN": 0.72}}, {"form": "F", "Si": {"height_A": -1.48, "neighbours_A": {"Ir": [2.5, 2.56, 2.57, 2.59, 2.59, 2.77, 2.77, 2.81], "Ti": [3.02], "N": [3.15]}, "next_atom_beyond_those_A": 3.22, "Voronoi_volume_A3": 15.8, "from_the_nearest_Ir_site_A": 0.21, "Bader_charge_e": 0.68}, "emptiest_Ir_site_before_it_was_emptied": {"height_A": -1.33, "neighbours_A": {"Ir": [2.66, 2.67, 2.68, 2.69, 2.7, 2.7, 2.71, 2.72, 2.74], "Ti": [2.67, 2.79], "N": [3.11, 3.13]}, "next_atom_beyond_those_A": 3.78, "Voronoi_volume_A3": 14.3}, "nearest_atom_to_that_site_now_A": 2.61, "Si_to_that_A": 2.62, "over_the_lowest_form_eV": {"r²SCAN": 0.92}}, {"form": "G", "Si": {"height_A": -1.49, "neighbours_A": {"Ir": [2.46, 2.56, 2.57, 2.6, 2.61, 2.74, 2.81, 2.86], "Ti": [3.03]}, "next_atom_beyond_those_A": 3.19, "Voronoi_volume_A3": 15.9, "from_the_nearest_Ir_site_A": 0.23, "Bader_charge_e": 0.69}, "emptiest_Ir_site_before_it_was_emptied": {"height_A": -1.32, "neighbours_A": {"Ti": [2.65, 2.83], "Ir": [2.65, 2.65, 2.68, 2.69, 2.71, 2.72, 2.73, 2.73, 2.74], "N": [3.05, 3.2]}, "next_atom_beyond_those_A": 3.81, "Voronoi_volume_A3": 14.3}, "nearest_atom_to_that_site_now_A": 2.59, "Si_to_that_A": 2.59, "over_the_lowest_form_eV": {"r²SCAN": 0.95}}], "lowest_form_over_the_lowest_state_of_Si_here_eV": {"r²SCAN": 1.04, "PBEsol": 0.98, "RPBE": 0.99}, "main_hops": [{"hop": 1, "between_forms": ["F", "G"], "atoms_that_move_A": [["Si", 2.46]], "Si_at_the_top": {"height_A": -1.46, "neighbours_A": {"Ir": [2.28, 2.29, 2.39, 2.82, 2.83], "Ti": [2.82]}, "next_atom_beyond_those_A": 3.5, "Voronoi_volume_A3": 18.3, "Bader_charge_e": 1.22}, "top_over_its_two_ends_eV": {"r²SCAN": [0.39, 0.35]}, "top_over_the_lowest_form_eV": {"r²SCAN": 1.3}}, {"hop": 2, "between_forms": ["one that isn't listed", "one that isn't listed"], "atoms_that_move_A": [["Ir", 1.17], ["Ir", 0.88]], "Ir_at_the_top": {"height_A": -1.14, "neighbours_A": {"Ir": [2.61, 2.61, 2.7, 2.75, 2.9, 2.92], "Ti": [2.62, 2.94], "N": [2.62, 3.15], "Si": [2.65]}, "next_atom_beyond_those_A": 3.32, "Voronoi_volume_A3": 16.0, "Bader_charge_e": -0.29}, "top_over_the_lowest_form_eV": {"r²SCAN": 1.71}}, {"hop": 3, "between_forms": ["one that isn't listed", "one that isn't listed"], "atoms_that_move_A": [["Ir", 2.66], ["Ir", 0.88]], "Ir_at_the_top": {"height_A": -1.31, "neighbours_A": {"Si": [2.31], "Ti": [2.45], "Ir": [2.56, 2.71, 2.73, 2.74, 2.82]}, "next_atom_beyond_those_A": 3.24, "Voronoi_volume_A3": 17.4, "Bader_charge_e": -0.77}, "top_over_the_lowest_form_eV": {"r²SCAN": 1.72}}, {"hop": 4, "between_forms": ["D", "E"], "atoms_that_move_A": [["Ir", 2.82], ["Ir", 0.96]], "Ir_at_the_top": {"height_A": -0.9, "neighbours_A": {"N": [2.33, 2.96], "Si": [2.43], "Ti": [2.52, 2.63], "Ir": [2.56, 2.66, 2.82]}, "next_atom_beyond_those_A": 3.15, "Voronoi_volume_A3": 16.9, "Bader_charge_e": -0.45}, "top_over_its_two_ends_eV": {"r²SCAN": [1.25, 1.05]}, "top_over_the_lowest_form_eV": {"r²SCAN": 1.77}}], "lowest_route_along_[-101]": {"hops_in_a_repeat": 21, "repeat_A": {"[-101]": 2.72, "[1-21]": 9.42}, "highest_hop": 4, "migration_barrier_eV": {"r²SCAN": 1.77, "PBEsol": 1.92, "RPBE": 1.58}}, "lowest_route_along_[1-21]": {"hops_in_a_repeat": 21, "repeat_A": {"[-101]": 2.72, "[1-21]": 9.42}, "highest_hop": 4, "migration_barrier_eV": {"r²SCAN": 1.77, "PBEsol": 1.92, "RPBE": 1.58}}}, {"defect": "Si as an interstitial, or on a site beside an interstitial Ir atom", "searched": {"PET-MAD": {"starts": 342, "forms": 120, "paths": 1137}, "r²SCAN": {"forms": 13, "paths": 7, "further_tops_looked_at": 18}}, "forms": [{"form": "A", "Si": {"height_A": -0.1, "neighbours_A": {"N": [1.65]}, "next_atom_beyond_those_A": 2.16, "Voronoi_volume_A3": 10.7, "from_the_nearest_Ir_site_A": 1.82, "Bader_charge_e": 2.4}, "over_the_lowest_form_eV": {"r²SCAN": 0.0}}, {"form": "B", "Si": {"height_A": -2.02, "neighbours_A": {"Ir": [2.2, 2.24, 2.26, 2.27, 2.35, 2.4]}, "next_atom_beyond_those_A": 2.92, "Voronoi_volume_A3": 11.7, "from_the_nearest_Ir_site_A": 1.8, "Bader_charge_e": 2.15}, "over_the_lowest_form_eV": {"r²SCAN": 0.82}}, {"form": "C", "Si": {"height_A": -2.04, "neighbours_A": {"Ir": [2.19, 2.25, 2.25, 2.27, 2.36, 2.37]}, "next_atom_beyond_those_A": 2.87, "Voronoi_volume_A3": 11.6, "from_the_nearest_Ir_site_A": 1.8, "Bader_charge_e": 2.17}, "over_the_lowest_form_eV": {"r²SCAN": 1.07}}], "lowest_form_over_the_lowest_state_of_Si_here_eV": {"r²SCAN": 1.36, "PBEsol": 1.31, "RPBE": 1.18}, "main_hops": [{"hop": 1, "between_forms": ["C", "B"], "atoms_that_move_A": [["Si", 2.81]], "Si_at_the_top": {"height_A": -1.85, "neighbours_A": {"Ir": [2.16, 2.21, 2.29, 2.33, 2.5, 2.68]}, "next_atom_beyond_those_A": 2.79, "Voronoi_volume_A3": 12.5, "Bader_charge_e": 2.04}, "top_over_its_two_ends_eV": {"r²SCAN": [0.63, 0.87]}, "top_over_the_lowest_form_eV": {"r²SCAN": 1.69}}], "lowest_route_along_[-101]": {"hops_in_a_repeat": 4, "repeat_A": {"[-101]": 2.72, "[1-21]": 9.42}, "highest_hop": 1, "migration_barrier_eV": {"r²SCAN": 1.69, "PBEsol": 1.93, "RPBE": 1.55}}, "lowest_route_along_[1-21]": {"hops_in_a_repeat": 4, "repeat_A": {"[-101]": 2.72, "[1-21]": 9.42}, "highest_hop": 1, "migration_barrier_eV": {"r²SCAN": 1.69, "PBEsol": 1.93, "RPBE": 1.55}}}], "result": {"in the perfect crystal": {"carried_in_r²SCAN_by": "Si in place of Ir, with one Ir vacancy", "activation_energy_eV": {"r²SCAN": 3.21, "PBEsol": 3.61, "RPBE": 2.99}}, "along [-101]": {"carried_in_r²SCAN_by": "Si in place of Ir, with one Ir vacancy", "activation_energy_eV": {"r²SCAN": 2.82, "PBEsol": 2.9, "RPBE": 2.57}}, "along [1-21]": {"carried_in_r²SCAN_by": "Si in place of Ir, with one Ir vacancy", "activation_energy_eV": {"r²SCAN": 2.82, "PBEsol": 2.9, "RPBE": 2.57}}, "segregation_energy_eV_negative_if_bound": {"r²SCAN": -0.53, "PBEsol": -0.58, "RPBE": -0.57}, "easiest_top_over_the_lowest_state_in_the_perfect_crystal_eV": {"r²SCAN": 2.29, "PBEsol": 2.32, "RPBE": 2.0}, "easiest_direction_less_the_perfect_crystal_eV": {"r²SCAN": -0.4, "PBEsol": -0.71, "RPBE": -0.41}, "agreement": "The methods agree on the sign. In r²SCAN, PBEsol and RPBE the activation energy is lower along the interface. They span 0.31 eV, or 44% of the largest.", "with_the_segregation_energy_counted": {"about": "That difference plus the segregation energy is the change in the activation energy of the flux of Si, while it's dilute and in equilibrium with the perfect crystal. A strongly bound one soon fills its sites, and then gains less.", "easiest_direction_less_the_perfect_crystal_eV": {"r²SCAN": -0.93, "PBEsol": -1.29, "RPBE": -0.98}, "agreement": "The methods agree on the sign. In r²SCAN, PBEsol and RPBE that flux has a lower activation energy along the interface. They span 0.36 eV, or 28% of the largest."}, "log10_rates": {"about": "The common logarithm of (kT/h) exp(−E/kT), per second, with that activation energy as E. The prefactor is assumed, and entropies and correlation are left out, so it may be off by a few powers of ten.", "at_100_C": {"easiest direction": {"r²SCAN": -25.2, "PBEsol": -26.3, "RPBE": -21.8, "spread": 4.5}, "perfect crystal": {"r²SCAN": -30.5, "PBEsol": -35.9, "RPBE": -27.5, "spread": 8.4}}, "at_400_C": {"easiest direction": {"r²SCAN": -8.0, "PBEsol": -8.6, "RPBE": -6.1, "spread": 2.5}, "perfect crystal": {"r²SCAN": -10.9, "PBEsol": -13.9, "RPBE": -9.2, "spread": 4.7}}}}, "structures": {"of": "Si in place of Ir, with one Ir vacancy, at the interface, relaxed in r²SCAN", "cell_A": [[-2.7187, 9.4178, 0.0], [-10.8748, 0.0, 0.0], [0.2571, 1.3973, 22.3014]], "interface_at_z_A": 11.15, "symbols": "Ti N Ti N Ti N Ti N Ti N Ti N Ti N Ti N Ti N Ti N Ti N Ir Ir Ir Ir Ir Ir Ir Ir Ir Ir Ir Ir Ir Ir Ir Ir N N N N N N N N N N N Ti Ti Ti Ti Ti Ti Ti Ti Ti Ti Ti Ti N Ti N Ti N Ti N Ti N Ti N Ti N Ti N Ti N Ti N Ti N Ti N Ti N Ti N Ti N Ti N Ti N Ti N Ti N Ti N Ti N Ti N Ir Ir Ir Ir Ir Ir Ir Ir Ir Ir Ir Ir Ir Ir Ir Ir Ir Ir Ir Ir Ir Ir Ir Ir Ir Ir Ir Ir Ir Ir Ir Ir Ir Ir Ir Ir Ir Ir Ir Ir Ir Ir Ir Ir Ir Ir Ir Ir Ir Ir Ir Ir Ir Ir Ir Ir Ir Ir Ir Ir Ir Ir Ir Ir Ir Ir Ir Ir Ir Ir Ir Ir Ir Ir Ir Ir Ir Ir Si", "lowest_form_A": [[8.0, -3.96, 18.77], [10.11, -4.37, 18.76], [10.46, -2.0, 18.84], [1.76, -2.56, 18.61], [9.67, -6.52, 18.77], [11.78, -6.96, 18.81], [12.21, -4.51, 18.84], [3.54, -5.06, 18.79], [3.95, -3.01, 18.84], [5.96, -3.45, 18.52], [8.66, 0.41, 18.85], [10.9, -0.01, 18.61], [3.19, -7.45, 18.81], [5.22, -7.68, 18.72], [5.65, -5.52, 18.77], [7.66, -6.02, 18.47], [2.19, -0.53, 18.81], [4.23, -0.82, 18.7], [7.31, -8.08, 18.77], [6.63, 0.84, 18.51], [6.28, -1.28, 18.84], [8.4, -1.81, 18.75], [5.64, -7.23, 20.87], [4.22, -4.86, 20.9], [2.88, -2.5, 21.18], [1.54, -0.16, 21.24], [8.39, -7.2, 21.12], [6.99, -4.83, 21.12], [5.62, -2.49, 21.13], [4.29, -0.17, 20.91], [11.13, -7.21, 20.89], [9.7, -4.83, 20.84], [8.35, -2.45, 20.89], [7.03, -0.14, 21.14], [2.91, -7.22, 21.27], [12.44, -4.86, 21.28], [11.09, -2.5, 21.24], [9.74, -0.16, 21.19], [3.83, -3.04, 12.34], [6.31, -1.31, 12.34], [5.55, -5.59, 12.33], [8.08, -3.92, 12.55], [10.52, -2.17, 12.55], [7.28, -8.13, 12.31], [9.82, -6.43, 12.54], [12.21, -4.77, 12.57], [8.78, 0.4, 12.42], [3.06, -7.32, 12.32], [2.12, -0.48, 12.36], [1.71, -2.61, 12.32], [4.22, -0.86, 12.25], [3.41, -5.16, 12.26], [5.93, -3.5, 12.29], [8.46, -1.92, 12.23], [5.18, -7.71, 12.2], [7.73, -6.02, 12.28], [10.17, -4.32, 12.16], [6.75, 0.82, 12.31], [11.83, -6.73, 11.86], [10.86, -0.06, 12.34], [3.84, -3.02, 14.46], [5.94, -3.46, 14.42], [6.32, -1.32, 14.42], [8.41, -1.76, 14.47], [5.52, -5.59, 14.45], [7.67, -6.03, 14.42], [8.04, -3.92, 14.48], [10.15, -4.32, 14.56], [10.52, -2.18, 14.52], [1.74, -2.61, 14.47], [7.28, -8.14, 14.43], [6.69, 0.83, 14.43], [9.85, -6.48, 14.47], [11.88, -6.89, 14.57], [12.26, -4.74, 14.52], [3.46, -5.17, 14.48], [8.8, 0.42, 14.45], [10.88, -0.02, 14.44], [3.05, -7.31, 14.49], [5.19, -7.72, 14.4], [2.11, -0.46, 14.47], [4.21, -0.88, 14.4], [5.92, -3.4, 16.55], [8.06, -3.88, 16.62], [8.41, -1.77, 16.62], [10.5, -2.17, 16.67], [7.66, -6.04, 16.53], [9.78, -6.45, 16.63], [10.15, -4.3, 16.68], [12.25, -4.75, 16.71], [1.77, -2.56, 16.6], [3.85, -3.0, 16.6], [6.69, 0.78, 16.56], [8.78, 0.38, 16.62], [11.88, -6.86, 16.73], [3.09, -7.29, 16.65], [3.47, -5.17, 16.66], [5.56, -5.59, 16.57], [10.87, -0.02, 16.6], [2.13, -0.44, 16.59], [5.2, -7.72, 16.56], [7.29, -8.15, 16.56], [4.22, -0.84, 16.55], [6.31, -1.31, 16.58], [3.97, 0.01, 0.94], [5.33, -7.05, 0.98], [3.98, -4.7, 1.05], [2.64, -2.32, 1.09], [6.72, 0.06, 1.01], [8.07, -7.03, 1.01], [6.72, -4.69, 1.02], [5.34, -2.34, 1.02], [9.43, 0.02, 1.1], [10.78, -7.04, 1.06], [9.41, -4.68, 1.03], [8.07, -2.31, 1.05], [1.28, 0.04, 1.12], [2.65, -7.04, 1.14], [12.16, -4.7, 1.16], [10.8, -2.35, 1.14], [5.34, -0.75, 3.22], [6.71, -7.83, 3.24], [5.35, -5.46, 3.27], [4.01, -3.1, 3.27], [8.04, -0.75, 3.27], [9.4, -7.82, 3.26], [8.05, -5.47, 3.28], [6.7, -3.1, 3.23], [10.8, -0.75, 3.3], [12.15, -7.82, 3.29], [10.77, -5.47, 3.27], [9.4, -3.1, 3.28], [2.65, -0.75, 3.29], [4.02, -7.82, 3.34], [2.67, -5.46, 3.33], [1.3, -3.1, 3.32], [6.68, -1.51, 5.5], [8.06, -8.6, 5.54], [6.7, -6.27, 5.52], [5.35, -3.88, 5.52], [9.42, -1.52, 5.47], [10.78, -8.6, 5.47], [9.42, -6.26, 5.48], [8.03, -3.88, 5.47], [1.29, -1.51, 5.53], [2.64, -8.59, 5.54], [12.15, -6.24, 5.48], [10.79, -3.9, 5.44], [4.0, -1.52, 5.54], [5.37, -8.6, 5.54], [4.0, -6.25, 5.57], [2.66, -3.87, 5.54], [8.03, -2.3, 7.67], [6.71, 0.05, 7.78], [8.06, -7.05, 7.76], [6.7, -4.7, 7.69], [10.75, -2.32, 7.63], [9.37, 0.04, 7.71], [10.81, -7.03, 7.66], [9.41, -4.65, 7.6], [2.66, -2.28, 7.8], [1.25, 0.11, 7.81], [2.6, -7.02, 7.75], [12.14, -4.66, 7.64], [5.34, -2.3, 7.81], [3.97, 0.05, 7.81], [5.36, -7.04, 7.88], [4.02, -4.66, 7.8], [9.38, -3.05, 9.85], [9.61, -7.73, 9.85], [8.16, -5.46, 9.87], [12.08, -3.09, 9.87], [8.89, -0.08, 10.38], [10.79, -5.35, 9.8], [3.97, -2.98, 10.22], [2.34, -0.63, 10.28], [3.32, -7.82, 10.26], [2.53, -5.37, 9.85], [6.72, -3.25, 9.86], [6.06, -0.8, 10.29], [6.97, -7.99, 10.17], [5.31, -5.62, 10.2], [13.62, -10.31, 9.6]], "top_of_the_easiest_route_A": [[8.0, -3.96, 18.77], [10.11, -4.37, 18.76], [10.46, -2.0, 18.84], [1.76, -2.56, 18.61], [9.67, -6.52, 18.77], [11.78, -6.96, 18.81], [12.21, -4.51, 18.84], [3.54, -5.06, 18.79], [3.95, -3.01, 18.84], [5.96, -3.45, 18.52], [8.66, 0.41, 18.85], [10.9, -0.01, 18.61], [3.19, -7.45, 18.81], [5.22, -7.68, 18.72], [5.65, -5.52, 18.77], [7.66, -6.02, 18.47], [2.19, -0.53, 18.81], [4.23, -0.82, 18.7], [7.31, -8.08, 18.77], [6.63, 0.84, 18.51], [6.28, -1.28, 18.84], [8.4, -1.81, 18.75], [5.64, -7.23, 20.87], [4.22, -4.86, 20.9], [2.88, -2.5, 21.18], [1.54, -0.16, 21.24], [8.39, -7.2, 21.12], [6.99, -4.83, 21.12], [5.62, -2.49, 21.13], [4.29, -0.17, 20.91], [11.13, -7.21, 20.89], [9.7, -4.83, 20.84], [8.35, -2.45, 20.89], [7.03, -0.14, 21.14], [2.91, -7.22, 21.27], [12.44, -4.86, 21.28], [11.09, -2.5, 21.24], [9.74, -0.16, 21.19], [3.88, -3.04, 12.33], [6.4, -1.4, 12.24], [5.54, -5.59, 12.34], [8.17, -3.97, 12.5], [10.52, -2.2, 12.53], [7.25, -8.15, 12.3], [9.8, -6.46, 12.54], [12.25, -4.72, 12.6], [8.79, 0.36, 12.49], [3.05, -7.24, 12.56], [2.12, -0.48, 12.33], [1.67, -2.57, 12.32], [4.22, -0.91, 12.27], [3.41, -5.16, 12.28], [6.05, -3.53, 12.18], [8.56, -1.78, 12.37], [5.12, -7.7, 12.29], [7.79, -6.14, 12.28], [10.22, -4.37, 12.25], [6.79, 0.72, 12.22], [11.89, -6.78, 12.18], [10.83, 0.1, 12.23], [3.86, -3.02, 14.42], [5.97, -3.47, 14.37], [6.34, -1.35, 14.4], [8.44, -1.76, 14.49], [5.55, -5.56, 14.43], [7.68, -6.05, 14.41], [8.08, -3.96, 14.45], [10.17, -4.33, 14.55], [10.54, -2.13, 14.52], [1.76, -2.59, 14.47], [7.29, -8.17, 14.42], [6.7, 0.8, 14.4], [9.84, -6.53, 14.49], [11.88, -6.89, 14.57], [12.26, -4.7, 14.56], [3.48, -5.14, 14.52], [8.81, 0.42, 14.49], [10.9, -0.02, 14.46], [3.08, -7.32, 14.54], [5.2, -7.73, 14.44], [2.11, -0.46, 14.47], [4.23, -0.89, 14.4], [5.94, -3.4, 16.56], [8.06, -3.88, 16.6], [8.41, -1.77, 16.6], [10.51, -2.17, 16.67], [7.68, -6.04, 16.53], [9.78, -6.45, 16.63], [10.15, -4.3, 16.67], [12.26, -4.74, 16.72], [1.78, -2.55, 16.6], [3.86, -3.0, 16.59], [6.68, 0.76, 16.56], [8.78, 0.38, 16.65], [11.88, -6.87, 16.74], [3.1, -7.28, 16.7], [3.47, -5.16, 16.68], [5.56, -5.59, 16.57], [10.88, -0.03, 16.62], [2.13, -0.44, 16.6], [5.21, -7.74, 16.57], [7.29, -8.16, 16.55], [4.24, -0.86, 16.54], [6.32, -1.32, 16.58], [3.96, 0.02, 0.96], [5.32, -7.05, 0.96], [3.96, -4.69, 1.05], [2.63, -2.31, 1.1], [6.7, 0.06, 1.02], [8.07, -7.02, 1.0], [6.71, -4.68, 1.01], [5.33, -2.33, 1.03], [9.42, 0.02, 1.1], [10.76, -7.04, 1.05], [9.4, -4.67, 1.02], [8.06, -2.31, 1.06], [1.28, 0.04, 1.13], [2.64, -7.03, 1.14], [12.15, -4.7, 1.15], [10.79, -2.34, 1.14], [5.33, -0.74, 3.24], [6.7, -7.8, 3.26], [5.34, -5.46, 3.24], [3.99, -3.1, 3.28], [8.03, -0.75, 3.27], [9.39, -7.8, 3.26], [8.04, -5.45, 3.24], [6.68, -3.1, 3.24], [10.78, -0.75, 3.29], [12.13, -7.82, 3.28], [10.75, -5.46, 3.27], [9.39, -3.11, 3.28], [2.64, -0.75, 3.31], [4.0, -7.81, 3.32], [2.65, -5.45, 3.33], [1.28, -3.11, 3.31], [6.67, -1.51, 5.5], [8.03, -8.58, 5.53], [6.68, -6.23, 5.52], [5.33, -3.88, 5.54], [9.4, -1.53, 5.47], [10.75, -8.6, 5.46], [9.39, -6.24, 5.46], [8.02, -3.88, 5.48], [1.28, -1.51, 5.5], [2.62, -8.59, 5.5], [12.12, -6.23, 5.48], [10.76, -3.89, 5.47], [3.98, -1.52, 5.54], [5.34, -8.58, 5.54], [3.99, -6.23, 5.54], [2.63, -3.87, 5.55], [8.01, -2.29, 7.7], [6.7, 0.06, 7.73], [8.02, -6.98, 7.73], [6.67, -4.66, 7.74], [10.74, -2.28, 7.65], [9.37, 0.04, 7.67], [10.74, -7.04, 7.66], [9.38, -4.66, 7.67], [2.62, -2.3, 7.82], [1.25, 0.06, 7.71], [2.6, -7.0, 7.67], [12.11, -4.65, 7.67], [5.34, -2.31, 7.78], [3.96, 0.05, 7.79], [5.35, -7.0, 7.84], [4.01, -4.63, 7.86], [7.28, -2.24, 10.26], [9.37, -7.69, 9.88], [8.05, -4.95, 10.02], [12.0, -3.11, 9.88], [10.69, -0.71, 9.83], [12.09, -7.78, 9.85], [10.78, -5.46, 9.87], [3.9, -3.13, 10.22], [2.52, -0.72, 10.18], [3.89, -7.84, 9.93], [2.52, -5.49, 9.89], [5.28, -0.69, 9.91], [6.73, -7.81, 10.18], [5.3, -5.51, 10.22], [9.51, -3.0, 9.64]]}, "run_times": ["search for forms and paths on the learned potential PET-MAD, 25 runs (107 to 185 atoms): 2 to 4,125 s each on 8 vCPUs (AMD EPYC, Intel Xeon).", "search for forms and paths on the learned potential PET-MAD, 2 runs (183 to 185 atoms): 9,534 to 13,499 s each on 16 vCPUs (AMD EPYC).", "force constants on the learned potential PET-MAD, from which DFT's optimiser starts, 23 runs (183 to 185 atoms): 61 to 818 s each on 8 vCPUs (AMD EPYC, Intel Xeon).", "r²SCAN relaxations of forms, paths and saddles in the DFT code, 28 runs (183 to 185 atoms): 32 to 436 s each on one H100.", "r²SCAN single point, with a search for lower electronic states, in the DFT code, 18 runs (108 to 185 atoms): 43 to 67 s each on one H100.", "PBEsol stresses of the perfect crystal, for its lattice, in the DFT code (1 atoms): 5 s on 16 vCPUs (AMD EPYC).", "PBEsol single point, with a search for lower electronic states, in the DFT code, 11 runs (107 to 185 atoms): 22 to 38 s each on one H100.", "RPBE stresses of the perfect crystal, for its lattice, in the DFT code (1 atoms): 5 s on 16 vCPUs (AMD EPYC).", "RPBE single point, with a search for lower electronic states, in the DFT code, 11 runs (107 to 185 atoms): 23 to 49 s each on one H100.", "r²SCAN single point, with a search for lower electronic states, in the DFT code, 2 runs (108 to 184 atoms): 49 to 58 s each on one H200.", "PBEsol single point, with a search for lower electronic states, in the DFT code, 2 runs (108 to 184 atoms): 20 to 29 s each on one H200.", "RPBE single point, with a search for lower electronic states, in the DFT code, 2 runs (108 to 184 atoms): 27 to 30 s each on one H200.", "r²SCAN relaxations of forms, paths and saddles in the DFT code, 5 runs (107 to 108 atoms): 547 to 1,290 s each on 8 vCPUs (AMD EPYC, Intel Xeon).", "r²SCAN single point, with a search for lower electronic states, in the DFT code, 4 runs (107 atoms): 375 to 404 s each on 16 vCPUs (AMD EPYC)."]}